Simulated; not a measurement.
{"formula": "Zr3Fe4Si4", "space_group": "Immm", "property": "magnetic ground state among collinear orders", "method": {"name": "r²SCAN", "program": "dft", "known_error": "On metals of V to Ni other than oxides and halides in our tests, it told rightly whether a magnet has a net moment or is an antiferromagnet in 82 of 96, made strong magnets' net moments 14% too large on average, and gave moments to 13 of 22 that have no magnetic order. Its competing phases and elements may have used one too. Put on one zero, their energies agreed within 0.13 meV per atom in nine of ten, but about one magnetic run in fifty ended in another state."}, "notes": ["The moments are spins alone, and a site's is that within a sphere whose radius is about 0.4 of its atom's shortest bond.", "A label such as Zr2 counts that element's sites, in the structure's order.", "r²SCAN puts the magnetic metals Cr, Fe and Co too low in energy beside many of their compounds, so one that has been made can seem unstable, most of all where that element is among its competing phases.", "Plain r²SCAN's moments in the antiferromagnetic metals that we tested were about right where the measured ones are large, but 1 to 2 μB too high where those are about 2 μB or less. Plain r²SCAN also gives moments, small or large, to many metals that have no magnetic order."], "caution": "Some of these results are doubtful; see the notes after them.", "values": {"magnetic_order": "antiferromagnetic", "kind_of_order_is_decided_in_this_method": true, "net_moment_μB_per_formula_unit": 0.0, "site_moments_μB": {"Zr2": [0.08, -0.08], "Fe": [2.22, -2.22]}, "list_of_orders": [{"order": "the ground state's order (spins opposed in none of the Fe–Fe pairs at 2.46 Å, half at 2.82 Å, all at 4.06 Å and all at 4.53 Å)", "energy_meV_per_magnetic_atom": -14.9}, {"order": "spins opposed in none of the Fe–Fe pairs at 2.46 Å, half at 2.82 Å, all at 4.06 Å and none at 4.53 Å", "energy_meV_per_magnetic_atom": -12.7}, {"order": "parallel spins", "energy_meV_per_magnetic_atom": 0}, {"order": "spins opposed in none of the Fe–Fe pairs at 2.46 Å, half at 2.82 Å, none at 4.06 Å and all at 4.53 Å", "energy_meV_per_magnetic_atom": 27}, {"order": "spins opposed in all of the Fe–Fe pairs at 2.46 Å, none at 2.82 Å, all at 4.06 Å and all at 4.53 Å", "energy_meV_per_magnetic_atom": 121}]}, "structure": {"cell": {"a": 3.907, "b": 6.494, "c": 12.787}, "sites": [["Zr", "2a", 0, 0, 0], ["Zr", "4j", 0.5, 0, 0.3739], ["Fe", "8l", 0, 0.3146, 0.3253], ["Si", "4h", 0, 0.1907, 0.5], ["Si", "4i", 0, 0, 0.2203]], "relaxed_in": "r²SCAN", "starting_structure": "a calculated one from the Alexandria database"}, "ground_state": {"method": "r²SCAN", "program": "dft", "energy_above_hull_meV_per_atom": 19}, "notes_on_the_results": {"notes": ["By their coarse meshes of k-points, the list's energies can be several meV off.", "Spins are parallel out to 2.41 Å, and opposed in half of the Fe–Fe pairs at 2.87 Å and in all at 3.91 Å.", "This is the lowest state found from 22 collinear starts. The list's distances and energies, per Fe, are from rougher runs with fewer k-points, on the structure relaxed from parallel spins. With the two compared states relaxed and with the full k-points, this state lies 24 meV per Fe below parallel spins. The list leaves out further states, from +28 up.", "In its magnetic order, a distortion shifts atoms by up to 0.02 Å, which is averaged out in the structure that is given."]}}